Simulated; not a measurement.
{"formula": "AlF3", "space_group": "Pm-3m", "property": "effective masses", "method": {"name": "r²SCAN without spin–orbit coupling or phonons, as the bare bands' conductivity masses, averaged over each edge's carriers at 300 K", "program": "The DFT code and BoltzTraP2 26.3.1", "known_error": "In our tests against HSE06 with spin–orbit coupling, r²SCAN's mean masses were 8% off for the electrons of 12 semiconductors and 13% off for the holes of nine, which were mostly too light."}, "notes": ["The distance to the next band is the least at one k-point, among the states within 0.1 eV of the edge.", "The remaining notes are on the crystal's structure and ground state.", "A real form can lie above another if it is made at high pressure or temperature. DFT can also misrank two forms, as r²SCAN puts rutile above anatase, and hcp Co above bcc.", "The gap of a halide in r²SCAN is typically 25 to 35% too narrow, by our tests."], "structure": {"cell": {"a": 3.596}, "sites": [["Al", "1a", 0, 0, 0], ["F", "3d", 0.5, 0, 0]], "relaxed_in": "r²SCAN", "starting_structure": "a calculated one from the Materials Project"}, "values": {"electron_mass_mₑ": 0.58, "electron_density_of_states_mass_mₑ": 0.57, "effective_density_of_conduction_states_at_300_K_per_cm3": 1.1e+19, "conduction_bottom_at": "Γ", "distance_to_the_next_conduction_band_eV": 4.35, "hole_mass_mₑ": 2.9, "hole_density_of_states_mass_mₑ": 14, "effective_density_of_valence_states_at_300_K_per_cm3": 1.3e+21, "valence_top_at": "R", "distance_to_the_next_valence_band_eV": 0.0}, "ground_state": {"method": "r²SCAN", "program": "dft", "energy_above_hull_meV_per_atom": 10, "magnetic_order": "none"}, "notes_on_the_results": {"notes": ["Three bands meet at the valence top.", "The remaining notes are on the crystal's structure and ground state.", "The crystal lies 10 meV per atom above another structure of this formula, a measured one (COD 1000467) in space group R-3c."]}, "run_times": {"this_property": ["r²SCAN single point with band energies, 6 runs (4 atoms, 256 k-points): from 3 s (bands at 150 k-points) to 7 s (bands at 320 k-points) on 4 vCPUs, summing to 25 s.", "BoltzTraP2, band interpolation and Boltzmann transport (4 atoms, 4 bands, 308 irreducible k-points): 8 s on 4 vCPUs (Intel Xeon).", "Together these used 2.2 vCPU-minutes."]}}